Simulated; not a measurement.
{"formula": "CuGa2AsS2", "space_group": "I-4m2", "property": "point defect", "of": {"defect": "S vacancy"}, "method": {"name": "DD-RSH-CAM supercell at one k-point, with the atoms held where r²SCAN left them after a search in PBEsol, and corrected for its size", "program": "VASP 6.6.1, with our DFT code for the band gap and the permittivities, and pydefect 0.10.1 for the correction", "known_error": "Seven anion vacancies' levels were 0.2 eV from measured ones on average."}, "notes": ["Those differ slightly, which adds to the error of any difference between the runs, and can by itself fail a check.", "The remaining notes are on the crystal's structure and ground state.", "r²SCAN puts Cu's and Ag's filled d levels too high, so such a compound's gap is typically 0.6 to 1.1 eV too narrow, and can close."], "caution": "Some of these results are doubtful; see the notes after them.", "values": {"host_band_gap_eV": 1.49, "stable_charges": [0, -1], "transition_levels": [{"charges": "0/-1", "above_valence_band_eV": 0.83, "below_conduction_band_eV": 0.66}]}, "structure": {"cell": {"a": 3.841, "c": 16.24}, "sites": [["Cu", "2a", 0, 0, 0], ["Ga", "4e", 0, 0, 0.3393], ["As", "2c", 0, 0.5, 0.25], ["S", "4f", 0, 0.5, 0.5782]], "relaxed_in": "r²SCAN", "starting_structure": "a calculated one, made by putting other elements into a structure from the Materials Project or the Crystallography Open Database and relaxing it with the learned potential PET-OMat"}, "ground_state": {"method": "r²SCAN", "program": "our DFT code", "energy_above_hull_meV_per_atom": 39, "magnetic_order": "none"}, "notes_on_the_results": {"notes": ["Charges from +2 to −2 were calculated, in a supercell of 54 atoms whose images lie 11.5 Å apart. There, at one mean-value k-point, away from Γ, VASP relaxed twelve defect structures with PBEsol, and then, with r²SCAN, the best at each charge that the defect held. A relaxation stops, often at its first step in the second functional, once it is predicted to gain under 4 meV more in the first or 8 meV in the second, and that gain is counted. One that runs out of steps may have up to 50 meV left. The size correction (after Kumagai and Oba) uses a static permittivity of 9.9 to 11.4 by axis, from our DFT code's perturbation theory with r²SCAN. That functional gives this crystal a direct gap of only 0.40 eV, so the permittivity is a rough one, from a coarse k-mesh that avoids the points of high symmetry.", "VASP then ran DD-RSH-CAM on three of the defect's structures and on the perfect cell, with the atoms held. Those are the states that were stable in r²SCAN or might become so, and the hybrid hasn't tested any other charge. The valence-band top is the perfect cell's highest level, moved by r²SCAN's step from its k-point to the true top, and the gap of 1.5 eV is DD-RSH-CAM's by our DFT code. DD-RSH-CAM's share of exact exchange falls from 100% at short range to 11% at long range, which is the inverse of the crystal's electronic permittivity, and is half way between at 0.4 Å. In our tests DD-RSH-CAM gives Cu₂O its measured gap, but makes those of CuCl, CuBr and CuI 0.5 to 0.8 eV too wide.", "As the Fermi level rises through the gap, the defect's charge goes from 0 to −1. (0/−1) lies 0.83 eV above the valence-band top and 0.66 eV below the conduction-band bottom. No positive state was found to be stable in the gap.", "Counting from the valence-band top, the study from r²SCAN's energies, in HSE06's gap of 1.2 eV, has (0/−1) at 0.60 eV; (−1/−2) at 1.16 eV. That puts (0/−1) 0.56 eV and (−1/−2) 0.01 eV below HSE06's conduction-band bottom.", "At a charge of 0, its 2 nearest Cu (at first 2.30 Å away) move about 0.7 Å inwards, and its 2 nearest Ga (at first 2.34 Å away) move about 0.35 Å inwards. At a charge of −1, with one unpaired electron and 60% of the atoms' spin on two Ga and two Cu, its 2 nearest Cu (at first 2.30 Å away) move about 0.75 Å inwards, and its 2 nearest Ga (at first 2.34 Å away) move about 0.45 Å inwards.", "At a charge of 0, DD-RSH-CAM leaves a force of 0.8 eV/Å, net of any in the perfect cell, on an atom, so that state might gain up to some tenths of an eV by relaxing."]}, "run_times": {"this_property": ["Our DFT code, r²SCAN DFPT permittivity and Born charges with their ground state (6 atoms, 400 k-points, further k-points of its own for the field's response): 25 s on 16 vCPUs (AMD EPYC).", "Our DFT code, RPA@r²SCAN dielectric matrix at one q-point with its ground state (6 atoms, 9 k-points, 1,075 empty bands, 150 eV screening cutoff): 17 s on 16 vCPUs (AMD EPYC).", "Our DFT code, DD-RSH-CAM single point (6 atoms, 147 k-points): 34 s on 16 vCPUs (AMD EPYC).", "Our DFT code, r²SCAN single point (6 atoms, 72 k-points): 6 s on 4 vCPUs (AMD EPYC).", "Our DFT code, HSE06 single point (6 atoms, 147 k-points): 26 s on 16 vCPUs (AMD EPYC).", "Our DFT code, r²SCAN single point with band energies (6 atoms, 144 k-points, bands at 4 k-points): 7 s on 4 vCPUs (AMD EPYC).", "Our DFT code, r²SCAN DFPT permittivity and Born charges with their ground state (6 atoms, 64 k-points): 2.8 min on 4 vCPUs (AMD EPYC).", "Our DFT code, r²SCAN DFPT Γ-point phonons with their ground state (6 atoms, 64 k-points): 12 min on 4 vCPUs (AMD EPYC).", "pydefect, finite-size charge corrections, 13 runs: 2 to 3 s each on 4 vCPUs, summing to 27 s.", "Its runs, timed or not, include those on the perfect crystal, and the semilocal search for the defect's structures."]}}